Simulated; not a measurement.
{"title": "Br* + H* → HBr(g), at two neighbouring top atoms (Si–Br and Ge–H) on otherwise H-covered Si(111)", "sort": "recombinative desorption", "process": "epitaxy on Si from the vapour, or its doping, pretreatment or contamination", "equation": "Br* + H* → HBr(g)", "surface": "H-covered Si(111): unreconstructed. Each dangling bond bears H, except at the reacting site. The site is two neighbouring top atoms (Si and Ge), of which the first bears Br and the second H. In the equation, * marks a group on the surface.", "series": [{"series": "recombinative desorption, as the reaction changes (crystal: Si; face: (111); cover of the other sites: H; site: two neighbouring top atoms; site's atoms: Si and Ge)", "what_changes": "the reaction", "here": "Br* + H* → HBr(g), at two neighbouring top atoms (Si–Br and Ge–H)"}, {"series": "recombinative desorption, as the face changes (reaction: Br* + H* → HBr(g); crystal: Si; cover of the other sites: H; site's atoms: Si and Ge)", "what_changes": "the face", "here": "(111), at two neighbouring top atoms (Si–Br and Ge–H)"}, {"series": "recombinative desorption, as the site's atoms change (reaction: Br* + H* → HBr(g); crystal: Si; face: (111); cover of the other sites: H; site: two neighbouring top atoms)", "what_changes": "the site's atoms", "here": "at two neighbouring top atoms (Si–Br and Ge–H)"}], "method": {"slab": "The slab has 8 atomic layers, and was built at the bulk's r²SCAN+rVV10 lattice constants. Its lowest two layers are held, as is the underside's ending of H. The top's reconstruction and cover were chosen, and weren't tested against others. For this record DFT relaxed all but the 27 held atoms of the slab's 90 (GeSi₇₁H₁₇Br), in a periodic cell of 11.53 by 11.53 Å at 120° (1.15 nm²) that is 27.5 Å high.", "dft": "Plane-wave PAW DFT in our DFT code, with a cutoff of 510 eV (around which the plane waves fade out), a 2×2 mesh of k-points shifted from Γ by 0.5 and 0.5 of a step, Gaussian smearing of 0.02 eV and a dipole correction. Each gas is one molecule in a box, at the same cutoff. Structures were converged on r²SCAN+rVV10's own forces, to 0.03 eV/Å unless a doubt says otherwise, by our optimiser, in which a learned potential only chooses the next point. Each energy is then a single point with a search for lower electronic states, magnetic ones included. The values in HSE06-D3(BJ), rev-vdW-DF2 and RPBE are such single points on r²SCAN+rVV10's structures, and not those methods' own minima or saddles. RPBE has no dispersion term, so can put a state that dispersion binds, as it does a large adsorbed molecule, far too high.", "search": "Paths were searched with the potential PET-MAD (PET-MAD-S 1.6, learned from r²SCAN without spin), with D3(BJ) added. From 1 choice of reacting atoms it relaxed 240 poses with the bonds half made, tried to climb from 1 of them to saddles, and drove the bonds from 30 other starts, and found 30 paths, repeats included. One of the lowest paths was then tried in DFT. Each saddle has a negative curvature in DFT, and was followed down on both sides. A lower path, or another reaction altogether, may exist.", "zero_point_terms": "They are harmonic, from the vibrations of 9 atoms at and around the reacting bonds, with all the others held. Each is for r²SCAN+rVV10's own states, and needn't suit a method whose value is between others."}, "known_errors": ["This sort of step missed our check against measurements. Against 6 measured barriers to the desorption of H₂ from Si, Ge and diamond, and of HCl and HBr from Ge, with zero-point terms added and the lowest of our mechanisms for each, r²SCAN+rVV10 was off by 0.33 eV on average (15% of their mean size), and too high in 4. On the same structures the error was 0.34 eV (15%) in HSE06-D3(BJ), 0.43 eV (19%) in rev-vdW-DF2, 0.49 eV (21%) in RPBE. Of 8 differences over 0.3 eV between those cases, r²SCAN+rVV10 had the right sign in 8, and was off by 0.63 eV (39%) on average. Most of the references rest on desorption peaks with an assumed prefactor, and are uncertain by about 15%. The largest misses, on diamond, are each for one mechanism. ", "In 94 random steps of this kind, a second search with two to four times the tries found a path more than 0.1 eV lower, or one with no barrier, in 6, where barriers averaged 1.0 eV. Six slower ones hadn't ended, and neither search can find a mechanism that wasn't among its routes.", "On our structures, mostly of non-metals, VASP's single points repeated 133 of r²SCAN+rVV10's barriers to 0.008 eV on average (1% of their mean size), and 159 reaction energies to 0.012 eV (1%). A finer k-mesh moved such values by under 0.01 eV on average (under 1%), and by 0.17 eV at most.", "Energies are electronic ones, extrapolated to no smearing, with no zero-point, thermal or entropy terms and no spin–orbit coupling. They hold for this slab and coverage, and the slab's size wasn't varied for this case."], "doubts": ["Some of these results are doubtful; see the notes after them."], "reacting_bonds": {"site_and_mechanism": "the two groups join and leave", "bonds_to_form": ["Br90–H89"], "bonds_to_break": ["Ge1–H89"], "bonds_free_to_break_or_stay": ["Si5–Br90"]}, "outcome": "One saddle was found on the path. The path's largest rise is from the surface before the step to the products apart.", "values": [{"quantity": "barrier", "definition": "The energy of the saddle less that of the surface before the step.", "eV": {"r²SCAN+rVV10": 2.7, "HSE06-D3(BJ)": 2.69, "rev-vdW-DF2": 2.38, "RPBE": 2.4}, "agreement": "The slab's 3 methods with dispersion span 0.32 eV, or 12% of r²SCAN+rVV10's value.", "zero_point_term_to_add_eV": {"r²SCAN+rVV10": -0.05}}, {"quantity": "reverse barrier", "definition": "The energy of the saddle less that of the path's end.", "eV": {"r²SCAN+rVV10": 0.05, "HSE06-D3(BJ)": 0.05, "rev-vdW-DF2": 0.05, "RPBE": 0.04}, "agreement": "The slab's 3 methods with dispersion span 0.00 eV.", "zero_point_term_to_add_eV": {"r²SCAN+rVV10": -0.01}}, {"quantity": "largest rise", "definition": "Each method's own largest rise from one state to a later one, between the reactants and the products, among the states that it calculated. In r²SCAN+rVV10 it's from the surface before the step to the products apart.", "eV": {"r²SCAN+rVV10": 3.01, "HSE06-D3(BJ)": 3.06, "rev-vdW-DF2": 2.94, "RPBE": 2.5}, "agreement": "The slab's 3 methods with dispersion span 0.12 eV, or 4% of r²SCAN+rVV10's value.", "zero_point_term_to_add_eV": {"r²SCAN+rVV10": -0.07}}, {"quantity": "reaction energy", "definition": "The energy of the products apart less that of the surface before the step. It's negative where the step releases energy. The surface after is the lowest of 3 relaxed forms.", "eV": {"r²SCAN+rVV10": 3.01, "HSE06-D3(BJ)": 3.06, "rev-vdW-DF2": 2.94, "RPBE": 2.5}, "agreement": "The slab's 3 methods with dispersion agree on the sign, and span 0.12 eV, or 4% of r²SCAN+rVV10's value. RPBE, without dispersion, has the same sign as r²SCAN+rVV10.", "zero_point_term_to_add_eV": {"r²SCAN+rVV10": -0.07}}, {"quantity": "reaction energy before anything leaves", "definition": "The energy of the path's end less that of the surface before the step.", "eV": {"r²SCAN+rVV10": 2.65, "HSE06-D3(BJ)": 2.64, "rev-vdW-DF2": 2.33, "RPBE": 2.36}, "agreement": "The slab's 3 methods with dispersion agree on the sign, and span 0.32 eV, or 12% of r²SCAN+rVV10's value. RPBE, without dispersion, has the same sign as r²SCAN+rVV10.", "zero_point_term_to_add_eV": {"r²SCAN+rVV10": -0.04}}, {"quantity": "desorption energy of what leaves", "definition": "The energy of the products apart less that of the path's end. It includes the surface's relaxation afterwards, and no barrier to it was searched for.", "eV": {"r²SCAN+rVV10": 0.36, "HSE06-D3(BJ)": 0.42, "rev-vdW-DF2": 0.6, "RPBE": 0.13}, "agreement": "The slab's 3 methods with dispersion agree on the sign, and span 0.24 eV, or 67% of r²SCAN+rVV10's value. RPBE, without dispersion, has the same sign as r²SCAN+rVV10.", "zero_point_term_to_add_eV": {"r²SCAN+rVV10": -0.03}}], "rate_constants": {"about": "log₁₀ of rates in s⁻¹ over one saddle at one site, by harmonic transition-state theory. Each takes its method's energies, and r²SCAN+rVV10's quantum vibrations of the atoms that the zero-point terms cover, with those under 50 cm⁻¹ raised to that. The spread is that of the methods with dispersion. It isn't the whole error, since tunnelling, other paths, anharmonic motion and the other atoms' entropy are left out. None is given where a barrier is too low for the theory, or from a molecule that the method binds by under 3kT. They haven't been checked against measurements, and aren't rates of growth or etching.", "tables": [{"of": "From the surface before the step over the saddle. The products lie above this saddle, so the whole step can be far slower.", "rates": [{"celsius": 400, "log10_per_second": {"r²SCAN+rVV10": -6.1, "HSE06-D3(BJ)": -6.0, "rev-vdW-DF2": -3.7, "RPBE": -3.8}, "spread_in_decades": 2.4}, {"celsius": 600, "log10_per_second": {"r²SCAN+rVV10": -1.4, "HSE06-D3(BJ)": -1.4, "rev-vdW-DF2": 0.4, "RPBE": 0.3}, "spread_in_decades": 1.8}, {"celsius": 800, "log10_per_second": {"r²SCAN+rVV10": 1.5, "HSE06-D3(BJ)": 1.5, "rev-vdW-DF2": 3.0, "RPBE": 2.9}, "spread_in_decades": 1.5}, {"celsius": 1000, "log10_per_second": {"r²SCAN+rVV10": 3.5, "HSE06-D3(BJ)": 3.5, "rev-vdW-DF2": 4.7, "RPBE": 4.7}, "spread_in_decades": 1.2}]}]}, "notes": ["Where two minima follow each other on the path, the saddle between them wasn't located. They can differ in conformation or in bonding."], "states": {"about": "All of these are r²SCAN+rVV10's, unless a key names another method. An atom's number is its place in the cell, and a bonded neighbour is any atom within about 1.3 times the sum of the covalent radii, which at a saddle can be a mere contact. Energies count from the surface before the step, with any arriving gas far away. An imaginary wavenumber is from DFT's curvature along a direction that the optimiser's model gave, so its size is a lower limit. Stiff vibrations are the harmonic ones above 1300 cm⁻¹, of the atoms around the reacting bonds alone. Bader's charges are left out where their basins were doubtful, and on a slab with covalent bonds between like atoms, where their signs can mislead. Löwdin's are on another scale, and are too positive by the electrons that their orbitals miss, as their mean shows. Atoms' moments are Hirshfeld's. A slab's gap and edges are those of the whole thin slab at its k-points, surface states and underside included, so they aren't the material's own. Those points omit Γ, so they can overstate even the slab's gap, and serve only to compare states. Where a molecule has no bound empty level, its LUMO is a state of its box. The dipole is the whole cell's, and is positive where its positive end is on top.", "in_order": [{"state": "the surface before the step", "is": "a minimum", "energy_eV": 0.0, "lengths_Å": {"Br90–H89": 3.9, "Ge1–H89": 1.54, "Si5–Br90": 2.26}, "stiff_vibrations_per_cm": [2064], "bonded_neighbours_Å": {"Ge1": "H89 1.54, Si13 2.38, Si10 2.38, Si14 2.38", "Si5": "Br90 2.26, Si14 2.34, Si18 2.34, Si17 2.35", "H89": "Ge1 1.54", "Br90": "Si5 2.26"}, "loewdin_charges_e": {"Ge1": 0.03, "Si5": 0.3, "H89": -0.01, "Br90": -0.2, "mean of all atoms": 0.04}, "gap_eV": {"r²SCAN+rVV10": 1.25, "HSE06-D3(BJ)": 1.67}, "band_edges_from_the_vacuum_eV": {"r²SCAN+rVV10": {"highest_filled": -5.18, "lowest_empty": -3.93}, "HSE06-D3(BJ)": {"highest_filled": -5.42, "lowest_empty": -3.75}}, "dipole_e_Å": -0.13}, {"state": "the path's start", "is": "a minimum", "energy_eV": 0.0, "lengths_Å": {"Br90–H89": 3.9, "Ge1–H89": 1.54, "Si5–Br90": 2.26}}, {"state": "the saddle", "is": "a saddle", "energy_eV": 2.7, "lengths_Å": {"Br90–H89": 1.43, "Ge1–H89": 4.59, "Si5–Br90": 2.74}, "angles_deg": {"Ge1–H89–Br90": 70, "Si5–Br90–H89": 91}, "imaginary_wavenumber_per_cm": 204, "stiff_vibrations_per_cm": [2516], "bonded_neighbours_Å": {"Ge1": "Si14 2.43, Si13 2.43, Si10 2.44", "Si5": "Si14 2.32, Si18 2.33, Si17 2.34, Br90 2.74", "H89": "Br90 1.43", "Br90": "H89 1.43, Si5 2.74"}, "loewdin_charges_e": {"Ge1": -0.25, "Si5": 0.24, "H89": 0.23, "Br90": 0.1, "mean of all atoms": 0.04}, "gap_eV": {"r²SCAN+rVV10": 0.98, "HSE06-D3(BJ)": 1.39}, "dipole_e_Å": 0.22}, {"state": "intermediate 1", "is": "a minimum", "energy_eV": 2.67, "lengths_Å": {"Br90–H89": 1.45, "Ge1–H89": 5.28, "Si5–Br90": 2.7}}, {"state": "the path's end", "is": "a minimum", "energy_eV": 2.65, "lengths_Å": {"Br90–H89": 1.44, "Ge1–H89": 5.74, "Si5–Br90": 2.69}, "stiff_vibrations_per_cm": [2410], "bonded_neighbours_Å": {"Ge1": "Si14 2.43, Si13 2.43, Si10 2.44", "Si5": "Si14 2.32, Si18 2.33, Si17 2.34, Br90 2.69", "H89": "Br90 1.44", "Br90": "H89 1.44, Si5 2.69"}, "loewdin_charges_e": {"Ge1": -0.27, "Si5": 0.25, "H89": 0.22, "Br90": 0.11, "mean of all atoms": 0.04}, "gap_eV": {"r²SCAN+rVV10": 1.03, "HSE06-D3(BJ)": 1.44}, "dipole_e_Å": 0.21}, {"state": "the surface after the step", "is": "a minimum", "bonded_neighbours_Å": {"Ge1": "Si10 2.37, Si14 2.37, Si13 2.37", "Si5": "Si14 2.32, Si18 2.32, Si17 2.33"}, "loewdin_charges_e": {"Ge1": -0.05, "Si5": 0.03, "mean of all atoms": 0.04}, "moments_muB": {"cell": 0.0, "Si5": -0.58, "Ge1": 0.55}, "gap_eV": {"r²SCAN+rVV10": 0.92, "HSE06-D3(BJ)": 1.33}, "band_edges_from_the_vacuum_eV": {"r²SCAN+rVV10": {"highest_filled": -5.02, "lowest_empty": -4.1}, "HSE06-D3(BJ)": {"highest_filled": -5.23, "lowest_empty": -3.9}}, "dipole_e_Å": -0.03}, {"state": "the leaving gas", "is": "a molecule of HBr", "lengths_Å": {"Br90–H89": 1.42}, "stiff_vibrations_per_cm": [2637], "bonded_neighbours_Å": {"H89": "Br90 1.42", "Br90": "H89 1.42"}, "loewdin_charges_e": {"H89": 0.22, "Br90": -0.14, "mean of all atoms": 0.04}, "homo_lumo_gap_eV": {"r²SCAN+rVV10": 6.8, "HSE06-D3(BJ)": 7.32}}]}, "structures": {"about": "Positions in Å of the reacting groups and the atoms that hold them, with the vacuum along +z. The slab is periodic in its plane, so two bonded atoms may be printed a cell apart. The minima and saddles are r²SCAN+rVV10's.", "the path's start": "Ge1 0.00 2.22 17.70; Si5 1.93 5.55 17.61; Si10 0.00 -0.02 16.90; Si13 -1.94 3.34 16.91; Si14 1.94 3.33 16.90; Si17 -0.01 6.66 16.90; Si18 3.86 6.66 16.90; H89 0.01 2.22 19.23; Br90 1.93 5.55 19.87", "the saddle": "Ge1 -0.01 2.20 18.17; Si5 1.93 5.50 17.29; Si10 0.01 0.10 16.95; Si13 -1.83 3.26 16.94; Si14 1.82 3.20 16.94; Si17 -0.04 6.67 16.84; Si18 3.90 6.69 16.88; H89 0.55 6.41 19.93; Br90 1.77 5.66 20.02", "the path's end": "Ge1 -0.02 2.22 18.18; Si5 1.93 5.50 17.29; Si10 0.01 0.09 16.97; Si13 -1.83 3.26 16.94; Si14 1.83 3.21 16.94; Si17 -0.05 6.67 16.87; Si18 3.90 6.67 16.83; H89 2.72 6.98 19.84; Br90 2.05 5.72 19.98"}, "notes_on_the_results": {"doubts": ["A further relaxation, which began with an unpaired electron on each lone dangling bond, lowered the surface after the step by 0.16 eV in r²SCAN+rVV10, and the values use that form. The way to it wasn't calculated, and any other state with two such bonds may be too high by about as much.", "At the saddle none of the step's own bonds is clearly forming or breaking: each is either well beyond a bond's length or little changed by the unstable mode, in which H89 moves most. So it's either a very loose saddle or that of another motion on the way, such as a group's turning. Values that rest on it are this path's, and a better path may lie lower."]}, "run_times": ["relaxations with the learned potential PET-MAD and D3(BJ) (90 atoms): 18 s on 8 vCPUs (Intel Xeon).", "search for the step's paths with the learned potential PET-MAD and D3(BJ), 2 runs (90 atoms): 298 to 831 s each on 16 vCPUs (AMD EPYC, Intel Xeon).", "r²SCAN+rVV10 relaxation in our DFT code, with the learned potential PET-MAD choosing the steps, 9 runs (88 to 90 atoms): 62 to 697 s each on 16 vCPUs (AMD EPYC, Intel Xeon).", "r²SCAN+rVV10 single point in our DFT code, with a search for lower electronic states, 12 runs (88 to 90 atoms): 91 to 362 s each on 16 vCPUs (AMD EPYC, Intel Xeon, Intel Xeon 6975P-C).", "r²SCAN+rVV10 search for saddles and their ends in our DFT code, with the learned potential PET-MAD choosing the steps, 2 runs (90 atoms): 5,197 to 28,893 s each on 16 vCPUs (AMD EPYC, Intel Xeon).", "search for the lowest product with the learned potential PET-MAD and D3(BJ) (90 atoms): 119 s on 16 vCPUs (AMD EPYC).", "r²SCAN+rVV10 relaxation of a molecule in our DFT code, with the learned potential PET-MAD choosing the steps, 2 runs (2 atoms): 18 to 86 s each on 8 vCPUs (Intel Xeon).", "r²SCAN+rVV10 single point of a molecule in our DFT code, with a search for lower electronic states, 2 runs (2 atoms): 12 to 35 s each on 8 vCPUs (AMD EPYC, Intel Xeon).", "rev-vdW-DF2 single point of a molecule in our DFT code, with a search for lower electronic states, 2 runs (2 atoms): 10 to 45 s each on 8 vCPUs (AMD EPYC, Intel Xeon).", "RPBE single point of a molecule in our DFT code, with a search for lower electronic states, 2 runs (2 atoms): 6 to 35 s each on 8 vCPUs (AMD EPYC, Intel Xeon).", "HSE06-D3(BJ) single point of a molecule in our DFT code, with a search for lower electronic states, 2 runs (2 atoms): 11 to 24 s each on 8 vCPUs (AMD EPYC, Intel Xeon).", "rev-vdW-DF2 single point in our DFT code, with a search for lower electronic states, 2 runs (88 to 90 atoms): 97 to 160 s each on 16 vCPUs (AMD EPYC, Intel Xeon).", "RPBE single point in our DFT code, with a search for lower electronic states, 2 runs (88 to 90 atoms): 67 to 226 s each on 16 vCPUs (Intel Xeon).", "HSE06-D3(BJ) single point in our DFT code, with a search for lower electronic states, 2 runs (88 to 90 atoms): 251 to 292 s each on 16 vCPUs (AMD EPYC).", "r²SCAN+rVV10 force constants by finite differences in our DFT code, 5 runs (88 to 90 atoms): 500 to 1,735 s each on 16 vCPUs (Intel Xeon, Intel Xeon 6975P-C).", "r²SCAN+rVV10 force constants by finite differences in our DFT code, 2 runs (2 atoms): 20 to 50 s each on 8 vCPUs (AMD EPYC, Intel Xeon).", "rev-vdW-DF2 single points on 3 structures in our DFT code, with a search for lower electronic states (90 atoms): 374 s on 16 vCPUs (Intel Xeon).", "RPBE single points on 3 structures in our DFT code, with a search for lower electronic states (90 atoms): 194 s on 16 vCPUs (AMD EPYC).", "HSE06-D3(BJ) single points on 3 structures in our DFT code, with a search for lower electronic states (90 atoms): 924 s on 16 vCPUs (AMD EPYC)."]}